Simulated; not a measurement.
{"subject": "Diffusion of one Bi adatom on Ta(110)", "series": ["Adatoms on Ta(110), in which the adatom changes", "Bi adatoms on metals' bcc (110) faces, in which the substrate's metal changes"], "substrate": "The cell has Ta₆₄ and one adatom, in 11.41 × 11.41 Å at 109°, and is 22.5 Å high. It was cut from the bcc crystal (a = 3.294 Å in r²SCAN+rVV10), with close-packed rows along x, and its lowest 32 atoms are held. The clean slab was relaxed in each semilocal method, also from one random shake, which found nothing lower by over 0.02 eV. No other reconstruction was tried, whatever the real face does.", "method": {"r²SCAN+rVV10": "Plane-wave PAW in the DFT code, with a cutoff of 450 eV (the middle of a smooth one), 3 × 3 k-points centred on Γ, Gaussian smearing of 0.15 eV extrapolated to zero, and a dipole correction. Sites and saddles were run without spin, unless a test of each found a lower magnetic state. Each site and saddle is converged to 0.03 eV/Å on DFT's own forces, and each saddle's DFT curvature along its path is negative or nearly zero, unless a doubt says otherwise. Forces had an SCF tolerance of 1e-6 eV an atom, which is looser than the default. Each energy had the default, and the program's search for lower electronic states.", "PBEsol": "Converged in the same way at its own lattice constant (-0.4%), with a cutoff of 420 eV. Its points began at r²SCAN+rVV10's, and it had no search of its own for other sites or paths.", "RPBE": "Converged in the same way at its own lattice constant (+1.4%), with a cutoff of 420 eV. Its points began at r²SCAN+rVV10's, and it had no search of its own for other sites or paths.", "search": "The learned potential PET-MAD-S v1.6.0 and then PET-OMAD-S v1.0.0, corrected to this case's 12 r²SCAN+rVV10 points, proposed the structures. From 6 unlike places it found 1 site and traced 2 paths between sites, and 2 exchanges with one surface atom, of which DFT followed the lowest if it came within about 0.6 eV of the hops. Every energy here is DFT's, but which sites a saddle joins, and the stability of each point in other directions, rest on that corrected potential. An exchange that DFT didn't follow can still end far below the adatom's lowest site.", "left_out": "The energies have no zero-point or thermal part, and no spin–orbit coupling. The cell is neutral, and the surface has no defects but those named."}, "known_errors": ["Against 87 measured barriers on flat faces, mostly of metals, r²SCAN+rVV10's median error is 26% (0.08 eV), more often too high than too low, which misses our mark of 20%. Between cases that share an adatom or a substrate and differ by over 0.1 eV, it has the right order in 169 of 186 pairs, with a mean error of 47% of the mean difference. The measurements have errors too, and those of different laboratories sometimes differ severalfold. On the 67 that all three have, the median errors are 25% in r²SCAN+rVV10, 26% in PBEsol and 19% in RPBE.", "Against 26 measured adsorption energies of metal atoms, nearly all on metals, r²SCAN+rVV10's median error is 26% (0.53 eV; always guessing the measured median gives 15%), and it binds too strongly in 21. That misses our mark of 10%.", "A harder search from other starts, begun on another potential, was made for 24 random cases of this sort. It changed none of 31 barriers by over 0.03 eV, and 2 more had a value in only one of the searches. Rearranged structures are only met by chance, and it met one over 0.1 eV below the usual search's lowest in 1 of those cases. In one its lowest site was 1.6 eV (20%) higher.", "In 15 random cases on flat metals, two more layers with a finer k-mesh and more vacuum changed barriers by a mean of 0.01 eV (2% of their mean size) and at most 0.03 eV, and adsorption energies by a mean of 0.04 eV (1% or less of their mean size) and at most 0.14 eV. In 1 case the larger cell gave no barrier. In one more the two cells' lowest sites were unlike structures, 2.8 eV apart.", "In 11 random cases on flat metals, a wider cell changed barriers by a mean of 0.01 eV (3% of their mean size) and at most 0.07 eV, and adsorption energies by a mean of 0.04 eV (1% of their mean size) and at most 0.11 eV. In one more the two cells' lowest sites were unlike structures, 1.1 eV apart."], "meanings": "An adsorption energy is from the clean slab and the free atom, and is negative where the atom binds. A barrier for hopping is the highest saddle on the lowest route that was found from the adatom's lowest site to a copy of it, less that site's energy. A structure counts as rearranged, and not as a site, if an atom of the slab has left its place, or if the adatom lies over 2 Å below where it would touch the slab from above (by covalent radii).", "energies_eV": {"barrier for hopping, in the easiest direction": {"r²SCAN+rVV10": 0.369, "PBEsol": 0.376, "RPBE": 0.342}, "adsorption energy": {"r²SCAN+rVV10": -4.31, "PBEsol": -4.495, "RPBE": -3.671}}, "agreement_between_methods": ["The barrier for hopping spans 0.034 eV among these 3 methods, or 9% of their mean size.", "The adsorption energy spans 0.824 eV among these 3 methods, or 20% of their mean size.", "They agree on the sign of each energy that more than one of them gives."], "rates_per_second": {"about": "At 25, 100, 250 and 400 °C, for crossing one copy of that saddle from the site that its barrier counts from, by transition-state theory with no tunnelling or recrossing. Every method takes r²SCAN+rVV10's prefactors, which treat the adatom alone, on a held slab, as a quantum harmonic oscillator. The prefactors haven't been checked against measurements, and an error of 0.1 eV in a barrier changes a rate 49-fold at 25 °C and 5.6-fold at 400 °C.", "hopping, in the easiest direction": {"prefactor": "1.2e12, 1.2e12, 1.2e12, 1.2e12 (from vibrations of 1.2, 2.0 and 3.3 THz at the site, and 1.8 and 3.4 THz across the saddle)", "r²SCAN+rVV10": "7.2e5, 1.3e7, 3.5e8, 2.1e9", "PBEsol": "5.5e5, 1.0e7, 3.0e8, 1.9e9", "RPBE": "2.1e6, 3.0e7, 6.3e8, 3.4e9", "fastest_over_slowest": "3.8, 2.9, 2.1, 1.8"}}, "routes_in_r²SCAN+rVV10": {"barrier for hopping, in the easiest direction": "Routes of this height span the whole plane. On the corrected potential one of them has 1 move, of 2.9 Å, and advances by (2.9, 0.0) Å."}, "sites_and_saddles_in_r²SCAN+rVV10": {"lowest site": {"place": "a long bridge (the lattice's own site)", "nearest_neighbours_A": "2 Ta at 2.87, 2 Ta at 3.21", "height_over_the_clean_slab's_outermost_atom_A": 2.28, "most_displaced_atom_of_the_slab": "Ta, by 0.13 Å", "adatom's_Bader_charge_e": -0.52, "adatom's_Hirshfeld_moment_muB": 0.0, "change_in_the_work_function_eV": -0.07, "atoms_around_the_adatom_A": "Bi 0.00 0.00 0.00; Ta 1.03 1.45 -2.25; Ta -1.02 -1.45 -2.25; Ta -1.88 1.33 -2.24; Ta 1.88 -1.33 -2.24; Ta 0.00 0.00 -4.46"}, "saddle of the hop": {"energy_over_the_lowest_site_eV": 0.369, "place": "a short bridge", "nearest_neighbours_A": "2 Ta at 2.85", "height_over_the_clean_slab's_outermost_atom_A": 2.34, "most_displaced_atom_of_the_slab": "Ta, by 0.15 Å", "adatom's_Bader_charge_e": -0.48, "adatom's_Hirshfeld_moment_muB": 0.0, "change_in_the_work_function_eV": -0.11, "adatom's_rough_share_of_the_motion_along_the_path": 0.97, "atoms_around_the_adatom_A": "Bi 0.00 0.00 0.00; Ta 1.57 0.00 -2.37; Ta -1.57 -0.03 -2.37; Ta 0.45 2.63 -2.27; Ta -0.45 -2.65 -2.27; Ta -2.41 2.69 -2.32; Ta 2.40 -2.72 -2.32"}}, "clean_surface": {"work_function_eV": {"r²SCAN+rVV10": 4.99, "PBEsol": 4.88, "RPBE": 4.65}, "top_layer's_d_band_centre_from_the_Fermi_level_eV": {"r²SCAN+rVV10": {"Ta": 1.23}}}, "free_atom": {"moment_muB": {"r²SCAN+rVV10": 3.0, "PBEsol": 3.0, "RPBE": 3.0}}, "run_times": ["r²SCAN+rVV10 relaxation of a bulk metal in the DFT code (1 atoms): 12 s on 8 vCPUs (AMD EPYC).", "r²SCAN+rVV10 relaxation of a clean slab (64 atoms): 846 s on 16 vCPUs (AMD EPYC).", "search for sites and paths on the learned potential PET-MAD-S v1.6.0 (65 atoms): 139 s on 8 vCPUs (AMD EPYC).", "r²SCAN+rVV10 single points that steer the search in the DFT code, 2 runs (65 atoms): 228 to 334 s each on 16 vCPUs (Intel Xeon).", "search for sites and paths on the learned potential PET-OMAD-S v1.0.0, corrected to the DFT points so far, 3 runs (65 atoms): 109 to 199 s each on 8 vCPUs (AMD EPYC, Intel Xeon).", "r²SCAN+rVV10 points that settle a minimum, and its search for lower states, in the DFT code (65 atoms): 1,203 s on 16 vCPUs (AMD EPYC).", "r²SCAN+rVV10 points that settle a saddle, and its search for lower states, in the DFT code (65 atoms): 1,327 s on 16 vCPUs (AMD EPYC).", "r²SCAN+rVV10 single point of a clean slab, with the search for lower states, in the DFT code (64 atoms): 767 s on 16 vCPUs (AMD EPYC).", "r²SCAN+rVV10 states of a free atom in the DFT code (1 atoms): 44 s on 8 vCPUs (AMD EPYC).", "r²SCAN+rVV10 single points for the adatom's vibrations in the DFT code, 2 runs (65 atoms): 382 to 751 s each on 16 vCPUs (AMD EPYC, AMD EPYC 9755).", "PBEsol relaxation of a bulk metal in the DFT code (1 atoms): 8 s on 8 vCPUs (AMD EPYC).", "PBEsol relaxation of a clean slab, 2 runs (64 atoms): 30 to 420 s each on 16 vCPUs (AMD EPYC).", "PBEsol single point of a clean slab, with the search for lower states, in the DFT code (64 atoms): 391 s on 16 vCPUs (AMD EPYC).", "PBEsol states of a free atom in the DFT code (1 atoms): 13 s on 8 vCPUs (AMD EPYC).", "PBEsol points that settle a minimum, and its search for lower states, in the DFT code (65 atoms): 647 s on 16 vCPUs (Intel Xeon).", "PBEsol points that settle a saddle, and its search for lower states, in the DFT code (65 atoms): 631 s on 16 vCPUs (Intel Xeon).", "RPBE relaxation of a bulk metal in the DFT code (1 atoms): 9 s on 8 vCPUs (AMD EPYC).", "RPBE relaxation of a clean slab, 2 runs (64 atoms): 38 to 529 s each on 16 vCPUs (AMD EPYC).", "RPBE single point of a clean slab, with the search for lower states, in the DFT code (64 atoms): 413 s on 16 vCPUs (AMD EPYC).", "RPBE states of a free atom in the DFT code (1 atoms): 14 s on 8 vCPUs (AMD EPYC).", "RPBE points that settle a minimum, and its search for lower states, in the DFT code (65 atoms): 510 s on 16 vCPUs (AMD EPYC).", "RPBE points that settle a saddle, and its search for lower states, in the DFT code (65 atoms): 837 s on 16 vCPUs (Intel Xeon)."]}